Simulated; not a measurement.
{"material": "amorphous Sn₅₁Zn₂₉Zr₁₁In₉ oxide", "nominal_atomic_percent": {"In": 3.38, "O": 62.48, "Sn": 19.14, "Zn": 10.88, "Zr": 4.13}, "how_its_cells_were_made": "The learned potential PET-MAD-S 1.6 cooled 6 melts of about 100 atoms (starting temperature 3300 to 3700 K) at 73 to 700 K/ps, with its pressure corrected to DFT's, to 45% of their starting temperature, and then to 300 K in a few ps. VASP, in r²SCAN+rVV10 without spin, then relaxed each glass's atoms and volume at 0 K. Springs kept the hot anions from pairing. So fast a quench leaves more disorder than a real glass has, and the composition may really crystallise or unmix.", "cell": "Number 3 of 6. One cell's values scatter about the glass's.", "atoms_in_the_cell": {"In": 2, "O": 62, "Sn": 20, "Zn": 11, "Zr": 4}, "structure": {"method": "A learned potential's quench, last relaxed in r²SCAN+rVV10 by our DFT code.", "cubic_cell_side_angstrom": 10.938, "positions_angstrom": {"In": [[9.26, 5.36, 1.71], [1.62, 8.9, 1.57]], "O": [[6.37, 9.95, 4.71], [8.86, 9.39, 3.03], [10.61, 6.19, 5.98], [3.0, 10.31, 8.2], [2.01, 8.36, 6.42], [3.61, 8.03, 1.0], [5.86, 5.67, 1.35], [5.16, 0.06, 2.18], [10.64, 1.31, 4.51], [1.18, 10.34, 3.04], [10.44, 1.36, 1.92], [7.64, 8.86, 7.41], [0.25, 2.18, 7.11], [1.83, 5.86, 0.71], [3.04, 2.24, 7.9], [7.96, 3.77, 2.21], [8.42, 6.39, 7.76], [8.35, 9.96, 10.91], [7.43, 4.3, 9.74], [8.04, 3.47, 6.59], [5.41, 10.42, 7.55], [10.61, 8.11, 1.73], [9.69, 4.01, 8.48], [3.0, 7.57, 8.47], [1.63, 3.21, 4.78], [0.12, 7.54, 8.19], [5.44, 7.4, 3.73], [8.75, 10.8, 5.33], [8.51, 7.56, 5.13], [10.73, 8.84, 5.16], [1.6, 8.46, 10.47], [10.06, 3.94, 0.47], [8.86, 6.63, 0.04], [10.76, 5.7, 3.19], [6.17, 1.38, 5.51], [2.92, 1.11, 4.41], [7.85, 1.05, 2.23], [4.85, 2.52, 3.28], [3.65, 5.31, 3.32], [4.13, 3.31, 6.01], [0.51, 10.85, 9.8], [5.66, 5.01, 7.4], [1.5, 3.71, 2.3], [5.96, 2.32, 8.18], [8.41, 6.96, 2.7], [6.75, 8.67, 1.72], [3.74, 9.75, 5.1], [5.72, 6.82, 9.71], [8.57, 1.67, 10.19], [1.27, 10.91, 6.22], [3.85, 4.9, 9.68], [6.15, 4.67, 4.49], [3.13, 5.79, 6.16], [1.51, 2.71, 10.12], [1.66, 4.83, 8.08], [8.46, 0.89, 7.7], [2.47, 1.23, 1.56], [1.69, 7.66, 3.44], [10.21, 9.87, 7.74], [4.01, 0.73, 10.41], [5.49, 3.17, 0.73], [5.28, 7.63, 6.5]], "Sn": [[9.35, 0.32, 3.38], [10.23, 0.57, 6.48], [2.06, 1.86, 6.17], [1.42, 6.49, 6.98], [9.49, 8.05, 6.87], [8.7, 8.34, 1.04], [8.93, 2.38, 1.06], [7.15, 8.33, 3.82], [1.73, 9.49, 4.76], [7.11, 10.67, 6.5], [5.7, 4.83, 10.46], [10.18, 7.56, 3.74], [1.8, 5.68, 2.74], [5.97, 4.04, 2.57], [7.99, 2.74, 8.55], [6.51, 6.93, 7.88], [4.45, 0.95, 8.56], [6.14, 3.36, 6.06], [3.92, 8.96, 6.99], [3.64, 4.45, 7.67]], "Zn": [[0.51, 3.27, 8.69], [3.44, 3.6, 4.2], [9.45, 10.87, 9.61], [1.92, 0.96, 10.66], [6.8, 10.59, 1.25], [5.18, 7.45, 1.83], [9.42, 4.84, 6.66], [1.18, 3.99, 0.42], [9.07, 5.5, 9.52], [4.35, 1.63, 1.18], [4.62, 6.21, 4.93]], "Zr": [[1.2, 9.35, 8.68], [3.07, 6.94, 10.38], [1.32, 1.81, 3.06], [4.88, 0.45, 4.07]]}}, "density": {"method": "The volume that VASP's r²SCAN+rVV10 gave after the learned potential's quench.", "known_error": "It was 4% from the measured density (root mean square) in 45 oxide glasses and dense films.", "g_per_cm3": 5.94}, "thermal_conductivity": {"method": "Calculated by the harmonic theory of Allen and Feldman, in r²SCAN+rVV10 without spin, by our plane-wave PAW DFT code. That relaxed the cell's atoms again at its volume, to 0.003 eV/Å, and found its force constants by perturbation theory, at 500 eV and Γ. They were interpolated to 4×4×4 wavevectors, with the long-ranged forces of the Born charges. A mode's diffusivity sums its couplings to the others by the heat flux, and we gave that sum's delta function a Gaussian's standard deviation of 1 meV, which is four spacings of the lower half of the modes. The modes have Bose–Einstein statistics, and the structure is frozen at every temperature. Anharmonicity, the long free paths of sound waves, any electrons' heat and a film's interfaces are left out.", "known_error": "It usually reads low, and it failed its check on films. For about 55 bulk oxide glasses at room temperature, it gave a median 0.8 of the measured value, and 0.65 to 1.1 for eight in ten. About a quarter of those were measured as diffusivities, which we multiplied by our own heat capacities. For 19 oxide and nitride films the median was 0.8 too, but that range was 0.5 to 1.6, and it predicted the changes between one laboratory's films no better than assuming none. In–Zn and In–Ga–Zn oxides read 0.45 to 0.75, and no oxide of Hf or Zr could be checked. Other temperatures are nearly unchecked, and the cold values can be much lower still, as Si₃N₄'s was at 100 K.", "at_300_k_w_per_m_k": 0.753, "along_x_y_and_z_at_300_k_w_per_m_k": [0.774, 0.717, 0.768], "by_temperature_w_per_m_k": {"100 K": 0.411, "150 K": 0.545, "200 K": 0.639, "250 K": 0.706, "300 K": 0.753, "400 K": 0.811, "500 K": 0.843, "600 K": 0.862}}, "dielectric_response": {"method": "Perturbation theory in r²SCAN+rVV10 by our DFT code, on a shifted 2×2×2 mesh, with the ions' part from the harmonic modes at Γ. One soft mode can dominate that part in a cell.", "known_error": "These weren't themselves checked against measurements. In 356 oxide cells both constants were a median 2% above those of a method in VASP, whose static constant erred by about 25% against measured oxides. That one was 1.6 to 1.8 times too high for five of nine films with much La or Zr, and only 0.4 to 0.6 of the four highest measured constants, those of Nb₂O₅, SrTa₂O₆, LaLuO₃ and a bismuth borate.", "electronic_dielectric_constant": 4.18, "static_dielectric_constant": 14.5, "mean_born_charges_e": {"In": 3.14, "O": -2.08, "Sn": 3.97, "Zn": 2.18, "Zr": 4.81}}, "notes_on_the_results": {"remarks": ["2 of the 6 melts showed Bragg peaks at first, and ended amorphous only when cooled again, faster."]}, "run_times": ["r²SCAN+rVV10 relaxation, perturbation theory with a field and Allen–Feldman sums in our DFT code (99 atoms): 704 s on 16 vCPUs (AMD EPYC)."]}